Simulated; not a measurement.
{"formula": "Ta7Nb5", "space_group": "Immm", "property": "Bader charges", "method": {"name": "r²SCAN, with Bader's analysis of the density", "program": "our DFT code", "known_error": "In our tests on over 100 crystals, our DFT code's and VASP's mean charges of an element differed by 0.01 e in the median, and by about 0.3 e at most, in perchlorates, where our DFT code's match a calculation with all the electrons."}, "notes": ["Sites are numbered by element in the order of the structure's list, and are given only where an element's atoms differ by 0.05 e or more.", "A Bader charge is not an oxidation state: in a salt it's usually smaller, and in an alloy it also counts how the atoms share the space.", "Our own script averages the atoms' charges, and gives any maximum of the density on a bond between two like atoms of a non-metal or metalloid to those atoms.", "Electrons between the atoms, as in an electride, count as an atom's unless the density has a maximum there.", "The values leave out spin–orbit coupling."], "caution": "The crystal's structure or ground state is in some doubt; see the notes after the results.", "values": {"mean_charges_e": {"Ta": -0.08, "Nb": 0.11}, "charges_of_unlike_sites_e": {"Nb1": 0.14, "Nb2": 0.08, "Nb3": 0.14}, "mean_basin_volumes_Å3": {"Ta": 18.7, "Nb": 17.2}}, "structure": {"cell": {"a": 4.672, "b": 6.614, "c": 14.018}, "sites": [["Ta", "2a", 0, 0, 0], ["Ta", "4h", 0, 0.2484, 0.5], ["Ta", "8l", 0, 0.2509, 0.1675], ["Nb", "2d", 0.5, 0, 0.5], ["Nb", "4i", 0, 0, 0.3331], ["Nb", "4j", 0.5, 0, 0.1645]], "relaxed_in": "r²SCAN", "starting_structure": "a guess, made by putting other elements into another crystal's structure, and relaxing or resizing it with learned potentials"}, "ground_state": {"method": "r²SCAN", "program": "our DFT code", "energy_above_hull_meV_per_atom": 10, "magnetic_order": "none"}, "notes_on_the_results": {"notes": ["The remaining notes are on the crystal's structure and ground state.", "Another structure of this formula, one from Alexandria in space group Cmmm, lies 5 meV per atom below the crystal."]}, "run_times": {"this_property": ["Our DFT code, r²SCAN single point with Bader charges (12 atoms, 432 k-points): 33 s on 16 vCPUs (Intel Xeon)."]}}